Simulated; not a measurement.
{"series": "A free film of antipolar orthorhombic (Pbca) Hf0.5Zr0.5O2 with (001) faces, at its crystal's own lattice, bare", "what_changes": "the thickness", "about": "These values are gathered from the members' own records, and the series may have further members that aren't given here. A pair of members is compared in the methods that have both. The methods disagree on it if two put it in opposite orders, each by more than any stated margin, and it's otherwise too close to tell if one is within that margin. Signs are counted likewise. A percentage is null where the mean size is within the margin. Agreement between methods doesn't show that they're right.", "quantities": [{"quantity": "the mean surface energy of its two faces, in J/m²", "methods_and_checks": ["Single points, in VASP unless another code is named, on r²SCAN+rVV10 structures that the learned potential PET-MAD searched, at 0 K with static nuclei. One-shot HSE06 is HSE06's energy and levels on r²SCAN+rVV10's orbitals, without self-consistency. r²SCAN+rVV10's bare surface energies, as means over Wulff shapes, against 17 measured on oxides, nearly all by calorimetry on powders: 28% off on average (our mark is 25%), and 7 are too large in size; the changes between them are 79% off (mark 50%), and 37 of 49 go the right way. This missed our marks. The measurements disagree too: monoclinic ZrO2 has 3.45 J/m² by its heat of solution (Radha et al., 2009), and 1.93 by that of adsorbing water (Drazin and Castro, 2015). r²SCAN+rVV10's shifts of the outer atoms, against 18 from diffraction on TiO2, Al2O3, MgO and ZnO: 64% off on average (our mark is 40%), and 12 are too large in size; 16 of 18 have the right sign. This missed our marks. A search with twice the effort, from another seed, found a lower form, by over 0.02 J/m², in 0 of 40 bare films that keep their phase. The largest gain was 0.00 J/m², or 0% of their mean surface energy. The records give the forms so found, but a film with no such start may have missed as much."], "members": [{"member": "2 layers", "note": "It has left its phase, as it was cut."}, {"member": "4 layers", "note": "A film that we count as having left this phase is 0.21 J/m² lower in r²SCAN+rVV10. Any faces with which it leaves its phase are passed over, so its faces needn't be those that it has at other thicknesses. It was cut through a plane of cations, which left at least one face grooved or stepped, with its outer plane only partly filled. Its layers here are equal groups of cations in order of their heights as cut, and one may span two planes.", "r²SCAN+rVV10": 2.061, "r²SCAN": 1.797, "PBEsol": 1.645, "LDA": 1.873, "one-shot HSE06": 1.644}, {"member": "5 layers", "note": "A film that we count as having left this phase is 0.18 J/m² lower in r²SCAN+rVV10. Any faces with which it leaves its phase are passed over, so its faces needn't be those that it has at other thicknesses. It was cut through a plane of cations, which left at least one face grooved or stepped, with its outer plane only partly filled. Its layers here are equal groups of cations in order of their heights as cut, and one may span two planes.", "r²SCAN+rVV10": 2.086, "r²SCAN": 1.813, "PBEsol": 1.667, "LDA": 1.914, "one-shot HSE06": 1.662}, {"member": "6 layers", "note": "A film that we count as having left this phase is 0.16 J/m² lower in r²SCAN+rVV10. Any faces with which it leaves its phase are passed over, so its faces needn't be those that it has at other thicknesses. It was cut through a plane of cations, which left at least one face grooved or stepped, with its outer plane only partly filled. Its layers here are equal groups of cations in order of their heights as cut, and one may span two planes.", "r²SCAN+rVV10": 2.084, "r²SCAN": 1.81, "PBEsol": 1.662, "LDA": 1.907, "one-shot HSE06": 1.656}, {"member": "8 layers", "note": "It was cut through a plane of cations, which left at least one face grooved or stepped, with its outer plane only partly filled. Its layers here are equal groups of cations in order of their heights as cut, and one may span two planes.", "r²SCAN+rVV10": 2.084, "r²SCAN": 1.809, "PBEsol": 1.662, "LDA": 1.907, "one-shot HSE06": 1.655}], "agreement": {"margin": 0.02, "all methods": {"on_each_member's_sign": {"agree": 4, "disagree": 0}, "on_each_pair's_order": {"agree": 0, "disagree": 0, "too_close_to_tell": 6}}, "r²SCAN against r²SCAN+rVV10": {"on_each_member's_sign": {"agree": 4, "disagree": 0}, "on_each_pair's_order": {"agree": 0, "disagree": 0, "too_close_to_tell": 6}, "mean_difference": -0.272, "mean_absolute_difference_as_percent_of_the_mean_size": 13.1, "mean_absolute_difference_in_changes_between_members_as_percent_of_their_mean_size": null}, "PBEsol against r²SCAN+rVV10": {"on_each_member's_sign": {"agree": 4, "disagree": 0}, "on_each_pair's_order": {"agree": 1, "disagree": 0, "too_close_to_tell": 5}, "mean_difference": -0.42, "mean_absolute_difference_as_percent_of_the_mean_size": 20.2, "mean_absolute_difference_in_changes_between_members_as_percent_of_their_mean_size": null}, "LDA against r²SCAN+rVV10": {"on_each_member's_sign": {"agree": 4, "disagree": 0}, "on_each_pair's_order": {"agree": 3, "disagree": 0, "too_close_to_tell": 3}, "mean_difference": -0.178, "mean_absolute_difference_as_percent_of_the_mean_size": 8.6, "mean_absolute_difference_in_changes_between_members_as_percent_of_their_mean_size": null}, "one-shot HSE06 against r²SCAN+rVV10": {"on_each_member's_sign": {"agree": 4, "disagree": 0}, "on_each_pair's_order": {"agree": 0, "disagree": 0, "too_close_to_tell": 6}, "mean_difference": -0.425, "mean_absolute_difference_as_percent_of_the_mean_size": 20.4, "mean_absolute_difference_in_changes_between_members_as_percent_of_their_mean_size": null}}}, {"quantity": "the film's energy over the compound's usual crystal, in meV per cation", "methods_and_checks": ["Single points, in VASP unless another code is named, on r²SCAN+rVV10 structures that the learned potential PET-MAD searched, at 0 K with static nuclei. One-shot HSE06 is HSE06's energy and levels on r²SCAN+rVV10's orbitals, without self-consistency. r²SCAN+rVV10's bare surface energies, as means over Wulff shapes, against 17 measured on oxides, nearly all by calorimetry on powders: 28% off on average (our mark is 25%), and 7 are too large in size; the changes between them are 79% off (mark 50%), and 37 of 49 go the right way. This missed our marks. The measurements disagree too: monoclinic ZrO2 has 3.45 J/m² by its heat of solution (Radha et al., 2009), and 1.93 by that of adsorbing water (Drazin and Castro, 2015). r²SCAN+rVV10's shifts of the outer atoms, against 18 from diffraction on TiO2, Al2O3, MgO and ZnO: 64% off on average (our mark is 40%), and 12 are too large in size; 16 of 18 have the right sign. This missed our marks. A search with twice the effort, from another seed, found a lower form, by over 0.02 J/m², in 0 of 40 bare films that keep their phase. The largest gain was 0.00 J/m², or 0% of their mean surface energy. The records give the forms so found, but a film with no such start may have missed as much."], "members": [{"member": "2 layers", "note": "It has left its phase, as it was cut.", "r²SCAN+rVV10": 1282.9, "r²SCAN": 1083.6, "PBEsol": 1022.3, "LDA": 1254.5, "one-shot HSE06": 938.8, "HSE06": 938.0}, {"member": "4 layers", "note": "A film that we count as having left this phase is 0.21 J/m² lower in r²SCAN+rVV10. Any faces with which it leaves its phase are passed over, so its faces needn't be those that it has at other thicknesses. It was cut through a plane of cations, which left at least one face grooved or stepped, with its outer plane only partly filled. Its layers here are equal groups of cations in order of their heights as cut, and one may span two planes.", "r²SCAN+rVV10": 866.1, "r²SCAN": 777.4, "PBEsol": 715.0, "LDA": 794.5, "one-shot HSE06": 728.5}, {"member": "5 layers", "note": "A film that we count as having left this phase is 0.18 J/m² lower in r²SCAN+rVV10. Any faces with which it leaves its phase are passed over, so its faces needn't be those that it has at other thicknesses. It was cut through a plane of cations, which left at least one face grooved or stepped, with its outer plane only partly filled. Its layers here are equal groups of cations in order of their heights as cut, and one may span two planes.", "r²SCAN+rVV10": 705.6, "r²SCAN": 635.4, "PBEsol": 587.5, "LDA": 654.6, "one-shot HSE06": 599.8}, {"member": "6 layers", "note": "A film that we count as having left this phase is 0.16 J/m² lower in r²SCAN+rVV10. Any faces with which it leaves its phase are passed over, so its faces needn't be those that it has at other thicknesses. It was cut through a plane of cations, which left at least one face grooved or stepped, with its outer plane only partly filled. Its layers here are equal groups of cations in order of their heights as cut, and one may span two planes.", "r²SCAN+rVV10": 591.0, "r²SCAN": 535.5, "PBEsol": 495.1, "LDA": 548.1, "one-shot HSE06": 507.4}, {"member": "8 layers", "note": "It was cut through a plane of cations, which left at least one face grooved or stepped, with its outer plane only partly filled. Its layers here are equal groups of cations in order of their heights as cut, and one may span two planes.", "r²SCAN+rVV10": 448.8, "r²SCAN": 411.9, "PBEsol": 381.6, "LDA": 417.8, "one-shot HSE06": 394.0}], "agreement": {"margin": 3.0, "all methods": {"on_each_member's_sign": {"agree": 5, "disagree": 0}, "on_each_pair's_order": {"agree": 10, "disagree": 0}}, "r²SCAN against r²SCAN+rVV10": {"on_each_member's_sign": {"agree": 5, "disagree": 0}, "on_each_pair's_order": {"agree": 10, "disagree": 0}, "mean_difference": -90.1, "mean_absolute_difference_as_percent_of_the_mean_size": 11.6, "mean_absolute_difference_in_changes_between_members_as_percent_of_their_mean_size": 18.4}, "PBEsol against r²SCAN+rVV10": {"on_each_member's_sign": {"agree": 5, "disagree": 0}, "on_each_pair's_order": {"agree": 10, "disagree": 0}, "mean_difference": -139.0, "mean_absolute_difference_as_percent_of_the_mean_size": 17.8, "mean_absolute_difference_in_changes_between_members_as_percent_of_their_mean_size": 22.7}, "LDA against r²SCAN+rVV10": {"on_each_member's_sign": {"agree": 5, "disagree": 0}, "on_each_pair's_order": {"agree": 10, "disagree": 0}, "mean_difference": -45.0, "mean_absolute_difference_as_percent_of_the_mean_size": 5.8, "mean_absolute_difference_in_changes_between_members_as_percent_of_their_mean_size": 5.5}, "one-shot HSE06 against r²SCAN+rVV10": {"on_each_member's_sign": {"agree": 5, "disagree": 0}, "on_each_pair's_order": {"agree": 10, "disagree": 0}, "mean_difference": -145.0, "mean_absolute_difference_as_percent_of_the_mean_size": 18.6, "mean_absolute_difference_in_changes_between_members_as_percent_of_their_mean_size": 32.6}}}, {"quantity": "the film's gap, in eV", "methods_and_checks": ["Single points, in VASP unless another code is named, on r²SCAN+rVV10 structures that the learned potential PET-MAD searched, at 0 K with static nuclei. One-shot HSE06 is HSE06's energy and levels on r²SCAN+rVV10's orbitals, without self-consistency. The crystals' ionisation energies in HSE06, one-shot or self-consistent, against 9 from photoemission on oxides and GaN: 7% off on average (our mark is 10%), and 3 are too large in size; the changes between them are 71% off (mark 50%), and 24 of 27 go the right way. This missed our marks. A search with twice the effort, from another seed, found a lower form, by over 0.02 J/m², in 0 of 40 bare films that keep their phase. The largest gain was 0.00 J/m², or 0% of their mean surface energy. The records give the forms so found, but a film with no such start may have missed as much. One-shot gaps are wider than self-consistent ones by 10% in TiO2, 32% in CeO2, and within 5% of them in our other compounds that had both."], "members": [{"member": "2 layers", "note": "It has left its phase, as it was cut.", "r²SCAN+rVV10": 5.13, "one-shot HSE06": 6.33, "HSE06": 6.23}, {"member": "4 layers", "note": "A film that we count as having left this phase is 0.21 J/m² lower in r²SCAN+rVV10. Any faces with which it leaves its phase are passed over, so its faces needn't be those that it has at other thicknesses. It was cut through a plane of cations, which left at least one face grooved or stepped, with its outer plane only partly filled. Its layers here are equal groups of cations in order of their heights as cut, and one may span two planes.", "r²SCAN+rVV10": 4.32, "one-shot HSE06": 5.49}, {"member": "5 layers", "note": "A film that we count as having left this phase is 0.18 J/m² lower in r²SCAN+rVV10. Any faces with which it leaves its phase are passed over, so its faces needn't be those that it has at other thicknesses. It was cut through a plane of cations, which left at least one face grooved or stepped, with its outer plane only partly filled. Its layers here are equal groups of cations in order of their heights as cut, and one may span two planes.", "r²SCAN+rVV10": 3.85, "one-shot HSE06": 5.02}, {"member": "6 layers", "note": "A film that we count as having left this phase is 0.16 J/m² lower in r²SCAN+rVV10. Any faces with which it leaves its phase are passed over, so its faces needn't be those that it has at other thicknesses. It was cut through a plane of cations, which left at least one face grooved or stepped, with its outer plane only partly filled. Its layers here are equal groups of cations in order of their heights as cut, and one may span two planes.", "r²SCAN+rVV10": 3.87, "one-shot HSE06": 5.05}, {"member": "8 layers", "note": "It was cut through a plane of cations, which left at least one face grooved or stepped, with its outer plane only partly filled. Its layers here are equal groups of cations in order of their heights as cut, and one may span two planes.", "r²SCAN+rVV10": 3.85, "one-shot HSE06": 5.04}], "agreement": {"margin": 0.05, "all methods": {"on_each_member's_sign": {"agree": 5, "disagree": 0}, "on_each_pair's_order": {"agree": 7, "disagree": 0, "too_close_to_tell": 3}}, "one-shot HSE06 against r²SCAN+rVV10": {"on_each_member's_sign": {"agree": 5, "disagree": 0}, "on_each_pair's_order": {"agree": 7, "disagree": 0, "too_close_to_tell": 3}, "mean_difference": 1.18, "mean_absolute_difference_as_percent_of_the_mean_size": 28.1, "mean_absolute_difference_in_changes_between_members_as_percent_of_their_mean_size": 2.6}}}, {"quantity": "the crystal's ionisation energy through the film's faces, as their mean, in eV", "methods_and_checks": ["Single points, in VASP unless another code is named, on r²SCAN+rVV10 structures that the learned potential PET-MAD searched, at 0 K with static nuclei. One-shot HSE06 is HSE06's energy and levels on r²SCAN+rVV10's orbitals, without self-consistency. The crystals' ionisation energies in HSE06, one-shot or self-consistent, against 9 from photoemission on oxides and GaN: 7% off on average (our mark is 10%), and 3 are too large in size; the changes between them are 71% off (mark 50%), and 24 of 27 go the right way. This missed our marks. A search with twice the effort, from another seed, found a lower form, by over 0.02 J/m², in 0 of 40 bare films that keep their phase. The largest gain was 0.00 J/m², or 0% of their mean surface energy. The records give the forms so found, but a film with no such start may have missed as much. One-shot gaps are wider than self-consistent ones by 10% in TiO2, 32% in CeO2, and within 5% of them in our other compounds that had both."], "members": [{"member": "2 layers", "note": "It has left its phase, as it was cut."}, {"member": "4 layers", "note": "A film that we count as having left this phase is 0.21 J/m² lower in r²SCAN+rVV10. Any faces with which it leaves its phase are passed over, so its faces needn't be those that it has at other thicknesses. It was cut through a plane of cations, which left at least one face grooved or stepped, with its outer plane only partly filled. Its layers here are equal groups of cations in order of their heights as cut, and one may span two planes.", "r²SCAN+rVV10": 6.81, "one-shot HSE06": 7.57}, {"member": "5 layers", "note": "A film that we count as having left this phase is 0.18 J/m² lower in r²SCAN+rVV10. Any faces with which it leaves its phase are passed over, so its faces needn't be those that it has at other thicknesses. It was cut through a plane of cations, which left at least one face grooved or stepped, with its outer plane only partly filled. Its layers here are equal groups of cations in order of their heights as cut, and one may span two planes.", "r²SCAN+rVV10": 7.75, "one-shot HSE06": 8.5}, {"member": "6 layers", "note": "A film that we count as having left this phase is 0.16 J/m² lower in r²SCAN+rVV10. Any faces with which it leaves its phase are passed over, so its faces needn't be those that it has at other thicknesses. It was cut through a plane of cations, which left at least one face grooved or stepped, with its outer plane only partly filled. Its layers here are equal groups of cations in order of their heights as cut, and one may span two planes.", "r²SCAN+rVV10": 7.77, "one-shot HSE06": 8.53}, {"member": "8 layers", "note": "It was cut through a plane of cations, which left at least one face grooved or stepped, with its outer plane only partly filled. Its layers here are equal groups of cations in order of their heights as cut, and one may span two planes.", "r²SCAN+rVV10": 7.78, "one-shot HSE06": 8.53}], "agreement": {"margin": 0.05, "one-shot HSE06 against r²SCAN+rVV10": {"on_each_member's_sign": {"agree": 4, "disagree": 0}, "on_each_pair's_order": {"agree": 3, "disagree": 0, "too_close_to_tell": 3}, "mean_difference": 0.755, "mean_absolute_difference_as_percent_of_the_mean_size": 10.0, "mean_absolute_difference_in_changes_between_members_as_percent_of_their_mean_size": 1.4}}}, {"quantity": "the mean surface stress, in N/m", "methods_and_checks": ["Single points, in VASP unless another code is named, on r²SCAN+rVV10 structures that the learned potential PET-MAD searched, at 0 K with static nuclei. One-shot HSE06 is HSE06's energy and levels on r²SCAN+rVV10's orbitals, without self-consistency. It hasn't been checked against measurements. A search with twice the effort, from another seed, found a lower form, by over 0.02 J/m², in 0 of 40 bare films that keep their phase. The largest gain was 0.00 J/m², or 0% of their mean surface energy. The records give the forms so found, but a film with no such start may have missed as much."], "members": [{"member": "2 layers", "note": "It has left its phase, as it was cut."}, {"member": "4 layers", "note": "A film that we count as having left this phase is 0.21 J/m² lower in r²SCAN+rVV10. Any faces with which it leaves its phase are passed over, so its faces needn't be those that it has at other thicknesses. It was cut through a plane of cations, which left at least one face grooved or stepped, with its outer plane only partly filled. Its layers here are equal groups of cations in order of their heights as cut, and one may span two planes.", "r²SCAN+rVV10": -0.96}, {"member": "5 layers", "note": "A film that we count as having left this phase is 0.18 J/m² lower in r²SCAN+rVV10. Any faces with which it leaves its phase are passed over, so its faces needn't be those that it has at other thicknesses. It was cut through a plane of cations, which left at least one face grooved or stepped, with its outer plane only partly filled. Its layers here are equal groups of cations in order of their heights as cut, and one may span two planes.", "r²SCAN+rVV10": 0.14}, {"member": "6 layers", "note": "A film that we count as having left this phase is 0.16 J/m² lower in r²SCAN+rVV10. Any faces with which it leaves its phase are passed over, so its faces needn't be those that it has at other thicknesses. It was cut through a plane of cations, which left at least one face grooved or stepped, with its outer plane only partly filled. Its layers here are equal groups of cations in order of their heights as cut, and one may span two planes.", "r²SCAN+rVV10": 0.05}, {"member": "8 layers", "note": "It was cut through a plane of cations, which left at least one face grooved or stepped, with its outer plane only partly filled. Its layers here are equal groups of cations in order of their heights as cut, and one may span two planes.", "r²SCAN+rVV10": 0.07}]}]}